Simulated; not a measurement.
{"formula": "Ba2MgSi2O7", "space_group": "P-42_1m", "property": "core-level binding energy in X-ray photoemission", "of": {"line": "Si 2p3/2"}, "method": {"name": "HSE06 without the valence electrons' spin–orbit coupling, with a core electron taken out of one atom in a supercell of 48 atoms, and the valence electrons relaxed (ΔSCF)", "program": "dft", "known_error": "In our tests without moments, this calculation in HSE06 missed 25 measured lines of B to Ti by 0.45 eV on average, mostly on the low side."}, "notes": ["The hole leaves the supercell charged. The DFT code adds 0.82 eV for its periodic images, with the electrons' permittivity of 2.8 to 2.9 that it gives in r²SCAN.", "Counted from the valence band's top, an energy tells as much of that top as of the atom's charge, and a spectrum that is counted from the Fermi level would lie higher.", "The energies are the calculation's own, with no measured line to set their scale. In the supercell, the DFT code's search for a lower state of the electrons was off. Satellites, vibrations and surfaces are left out.", "The remaining notes are on the crystal's structure and ground state.", "The gap in r²SCAN is typically 20 to 30% too narrow, by our tests."], "structure": {"cell": {"a": 8.214, "c": 5.424}, "sites": [["Ba", "4e", 0.1648, 0.6648, 0.4899], ["Mg", "2a", 0, 0, 0], ["Si", "4e", 0.3629, 0.8629, 0.0448], ["O", "2c", 0, 0.5, 0.8616], ["O", "4e", 0.3593, 0.8593, 0.7487], ["O", "8f", 0.0778, 0.1944, 0.8226]], "relaxed_in": "r²SCAN", "starting_structure": "a calculated one from the Materials Project"}, "values": {"binding_energy_from_the_valence_band_top_eV": 98.08, "counted_from": "the valence band's top"}, "ground_state": {"method": "r²SCAN", "program": "dft", "energy_above_hull_meV_per_atom": 0, "magnetic_order": "none"}, "notes_on_the_results": {"notes": ["The same calculation in plain r²SCAN gives 100.61 eV. Part of that difference is the core's own, and alike in all of the element's crystals."]}, "run_times": {"this_property": ["HSE06 single point (24 atoms, 16 k-points): 17 s on 16 vCPUs (AMD EPYC).", "r²SCAN DFPT permittivity and Born charges with their ground state (24 atoms, 24 k-points, further k-points of its own for the field's response): 16 s on 16 vCPUs (AMD EPYC).", "pydefect, image-charge correction: 2 s on 4 vCPUs (Intel Xeon).", "HSE06 ΔSCF core-level binding energy from a ground state and a spin-polarised core-hole run (48 atoms, 2×2×2 k-mesh): 19 min on 16 vCPUs (AMD EPYC).", "r²SCAN single point (24 atoms, 16 k-points): 6 s on 4 vCPUs (AMD EPYC).", "r²SCAN ΔSCF core-level binding energy from a ground state and a spin-polarised core-hole run (48 atoms, 2×2×2 k-mesh): 30 s on 16 vCPUs (AMD EPYC).", "Together these used 5.4 vCPU-hours."]}}